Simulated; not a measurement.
{"formula": "Ba2BiCoO5", "space_group": "Cmc2_1", "property": "magnetic ordering temperature, exchange couplings and magnons", "method": {"name": "r²SCAN linear response, with a classical Monte Carlo", "program": "The DFT code and UppASD 6.0.2"}, "notes": ["The spins are turned slightly, with all the electrons free to relax, and the energy is mapped on E = −Σ J e·e over pairs of unit vectors, so a positive J favours parallel spins.", "The magnons are from linear spin-wave theory without anisotropy.", "The response leaves out the U with which the crystal was relaxed.", "The Curie–Weiss temperature is much rougher than an ordering temperature, and can have the wrong sign where couplings compete.", "A coupling's neighbours are the number of such pairs that an atom of its first site has, on average.", "With the same couplings, quantum spins S would have mean-field and Curie–Weiss temperatures (S + 1)/S times as large as these classical ones.", "An element's sites are numbered as they come in the structure.", "The values leave out spin–orbit coupling.", "The remaining notes are on the crystal's structure and ground state.", "In our tests on oxides, the gap in r²SCAN with a U missed measured ones by 0.5 eV on average, and was about as often too wide as too narrow.", "r²SCAN+U can choose the wrong magnetic order, or give one to a crystal that really has none."], "caution": "Some of these results are doubtful; see the notes after them.", "structure": {"cell": {"a": 3.574, "b": 14.265, "c": 12.275}, "sites": [["Ba", "4a", 0, 0.0817, 0], ["Ba", "4a", 0, 0.1565, 0.3062], ["Bi", "4a", 0, 0.1964, 0.5827], ["Co", "4a", 0, 0.4542, 0.2425], ["O", "4a", 0, 0.0151, 0.6889], ["O", "4a", 0, 0.2625, 0.9626], ["O", "4a", 0, 0.3273, 0.2088], ["O", "4a", 0, 0.334, 0.6371], ["O", "4a", 0, 0.4875, 0.874]], "relaxed_in": "r²SCAN+U (U = 2.3 eV on Co)", "starting_structure": "a calculated one from the Alexandria database"}, "values": {"neel_temperature_K": null, "mean_field_temperature_K": 353, "curie_weiss_temperature_K": -342, "model_keeps_the_order": true, "magnon_bandwidth_meV": 48, "fastest_magnon_speed_km_per_s": 26, "slowest_magnon_speed_km_per_s": 0.53, "mean_spins_with_what_they_induce_μB": {"Co": 3.85}, "chief_couplings": [{"pair": "Co–Co", "distance_Å": 3.57, "neighbours": 2, "spins": "opposed", "J_meV": -44.7}, {"pair": "Co–Co", "distance_Å": 6.27, "neighbours": 2, "spins": "opposed", "J_meV": -0.2}, {"pair": "Co–Co", "distance_Å": 7.15, "neighbours": 2, "spins": "parallel", "J_meV": 0.6}, {"pair": "Co–Co", "distance_Å": 8.65, "neighbours": 4, "spins": "half opposed", "J_meV": -0.06}]}, "ground_state": {"method": "r²SCAN+U", "program": "dft", "energy_above_hull_meV_per_atom": 76, "magnetic_order": "antiferromagnetic"}, "notes_on_the_results": {"notes": ["In this calculation it is an insulator. The moments on O3 (0.23 μB) and O5 (0.31 μB) count as induced, and not as spins. Induced moments are by Hirshfeld's partitioning.", "All of one atom's couplings add up to: Co +91.3 meV. In such a sum each counts as positive where it favours this order. The model fades them out between 7 and 14 Å, and each sum is of the faded ones, though the chief couplings are given whole. In the model, parallel spins lie 90 meV per spin above this order, with the structure held.", "This order isn't quite stable in the model, but cooling it in UppASD finds nothing that is lower by a thousandth of its energy.", "In a classical Monte Carlo (UppASD) it orders at 39 K, against 353 K in mean field. Its couplings of over a twentieth of the strongest join the spins only into chains. The Monte Carlo's figure then rests on what little holds the order together, and on the shape of the sample that was simulated, so it isn't given as a value. Whether and where the real crystal orders would also depend on quantum fluctuations and on the anisotropy, which is left out.", "The response is on a k-mesh of 48 points, with a smearing of 0.05 eV."]}, "run_times": {"this_property": ["r²SCAN single point (36 atoms, 36 k-points, spin-polarised, light settings): 71 s on 16 vCPUs (AMD EPYC).", "r²SCAN single point with exchange couplings (36 atoms, 48 k-points, spin-polarised): 15 min on 16 vCPUs (Intel Xeon).", "UppASD, classical Heisenberg Monte Carlo temperature scan with the model's ground state and spin waves (4 spins and 124 couplings per cell, supercells of some thousands of spins): 1.9 min on 2 vCPUs (AMD EPYC).", "Together these used 4.3 vCPU-hours."]}}